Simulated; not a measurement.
{"formula": "CrRh2Zn", "space_group": "P4/mmm", "property": "orbital make-up of the electronic states", "method": {"name": "r²SCAN, with Löwdin's projections of the states", "program": "our DFT code", "known_error": "In our tests on 61 crystals, our DFT code and VASP agreed within 0.05 eV on a centre and 1 point on a share nine times in ten, but another choice of orbitals often changes a share by 10 to 60% of itself, and typically moves a centre by 0.1 eV, or by 0.3 for an early metal's d and 0.7 for a metal's p."}, "notes": ["Our DFT code projects the states on free atoms' orbitals, made orthogonal by Löwdin's method, and our own script averages over energy, so counts and shares are approximate.", "A shell's centre is the mean energy of the middle 80% of its filled states, over all its element's atoms, and its marks are the means around their 10% and 90% points. Its count includes its share of the bonds, so a formally empty shell has one too.", "In our tests against measurement (in arXiv:1505.05245 and arXiv:2007.11150), r²SCAN put the d states of Zn and Cd 1.6 to 3.2 eV too high.", "Energies are from the Fermi level, and states are counted down to −12 eV, or −17 for Cr 3d and Zn 3d. A shell may have gaps between its marks, so its centre is a mean and needn't be a level. Weight in a distant band can pull a mark far out, and the centre too.", "Densities of states are of both spins, and are converged to about 5%, except beside narrow peaks and in dips. Those at the Fermi level are averaged over about 0.1 eV, so beside a steep edge they take in its tail.", "The rest of the states lies in shells that aren't named, such as most elements' outer s, or in no orbital, as between the atoms. Most metals' empty p shells aren't projected on, so their neighbours' counts and shares take in part of that weight.", "The remaining notes are on the crystal's structure and ground state.", "r²SCAN puts the magnetic metals Cr, Fe and Co too low in energy beside many of their compounds, so one that has been made can seem unstable, most of all where that element is among its competing phases.", "r²SCAN can give a metal moments that are too large, or that the real one lacks, and can choose the wrong order."], "caution": "The crystal's structure or ground state is in some doubt; see the notes after the results.", "structure": {"cell": {"a": 3.003, "c": 5.965}, "sites": [["Cr", "1a", 0, 0, 0], ["Rh", "2h", 0.5, 0.5, 0.2475], ["Zn", "1b", 0, 0, 0.5]], "relaxed_in": "r²SCAN", "starting_structure": "a guess, made by putting other elements into a known structure and scaling its cell"}, "values": {"filled_shells": {"Cr 3d": {"electrons_per_atom": 4.8, "centre_eV": -2.32, "lower_mark_eV": -4.5, "upper_mark_eV": -0.6}, "Rh 4d": {"electrons_per_atom": 8.5, "centre_eV": -2.81, "lower_mark_eV": -4.9, "upper_mark_eV": -1.1}, "Zn 3d": {"electrons_per_atom": 10.0, "centre_eV": -7.17, "lower_mark_eV": -7.4, "upper_mark_eV": -6.2}}, "states_at_the_fermi_level_per_eV_per_atom": 0.58, "mean_states_per_eV_per_atom_in_ranges_from_the_fermi_level": {"−1.5 to 0 eV": 0.92, "−0.3 to 0 eV": 0.47, "0 to 0.3 eV": 0.84, "0 to 1.5 eV": 0.59}, "shares_at_the_fermi_level_percent": {"Rh 4d": 56, "Cr 3d": 31, "the rest": 12}, "states_at_the_fermi_level_per_eV_per_atom_of_its_element": {"Cr 3d": 0.73, "Rh 4d": 0.65, "Zn 3d": 0.007}}, "ground_state": {"method": "r²SCAN", "program": "our DFT code", "energy_above_hull_meV_per_atom": 12, "magnetic_order": "antiferromagnetic"}, "notes_on_the_results": {"notes": ["Within 1.5 eV of the Fermi level the density of states, per eV and atom and averaged over about 0.1 eV, is highest (1.50) at the lower end of that range. Within 1.5 eV of the Fermi level it is lowest (0.36) at +1.25 eV.", "The remaining notes are on the crystal's structure and ground state.", "The crystal's relaxation moved far from the starting structure.", "The crystal lies 12 meV per atom above another structure of this formula, one built by analogy in space group Fm-3m.", "In its magnetic order, a distortion strains the crystal by up to 1.7%, which is averaged out in the structure that is given."]}, "run_times": {"this_property": ["Our DFT code, r²SCAN single point with density of states (8 atoms, 588 k-points, 3,549-point k-mesh for the density of states, spin-polarised): 80 s on 16 vCPUs (Intel Xeon)."]}}